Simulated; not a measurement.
{"formula": "CaGe4O9", "space_group": "C2", "property": "surface energy and band edges", "of": {"face": "(1 1 0)", "terminations": ["2 O, with Ge at 0.15 Å beneath it as cut", "O, with O at 0.15 Å and Ca at 0.59 Å beneath it as cut"]}, "method": {"name": "r²SCAN on a slab", "program": "dft"}, "notes": ["The cut breaks 9.9 Ca–O (2.39 to 2.57 Å) and 6.6 Ge–O (1.87 to 1.92 Å) bonds per nm², for the two new faces together.", "The slab's two sides differ, so its energy and stress are their means, and any pair of numbers is in the order of the terminations.", "The slab is bare and stoichiometric. A learned potential (PET-OMat) chose its cut.", "The remaining notes are on the crystal's structure and ground state.", "The gap in r²SCAN is typically 20 to 30% too narrow, by our tests."], "caution": "Some of these results are doubtful; see the notes after them.", "structure": {"cell": {"a": 7.208, "b": 11.119, "c": 4.715, "beta": 116.13}, "sites": [["Ca", "2a", 0, 0, 0], ["Ge", "2a", 0, 0.6865, 0], ["Ge", "2b", 0, 0.5105, 0.5], ["Ge", "4c", 0.2249, 0.286, 0.3173], ["O", "2a", 0, 0.2295, 0], ["O", "4c", 0.1051, 0.8168, 0.8467], ["O", "4c", 0.1441, 0.5718, 0.8755], ["O", "4c", 0.2017, 0.4211, 0.4918], ["O", "4c", 0.2218, 0.6731, 0.4023]], "relaxed_in": "r²SCAN", "starting_structure": "a calculated one from the Open Quantum Materials Database", "slab": {"atoms": 42, "thickness_A": 16.8, "surface_cell": {"a": 4.72, "b": 6.63, "gamma": 76.1}}}, "values": {"mean_surface_energy_J_per_m2": null, "ionisation_energy_eV": null, "electron_affinity_eV": null}, "ground_state": {"method": "r²SCAN", "program": "dft", "energy_above_hull_meV_per_atom": 27, "magnetic_order": "none"}, "notes_on_the_results": {"notes": ["As cut, the slab has an electric field inside, from a polar cut or from charge that passes between its sides, and it wasn't relaxed. Another termination of this face needn't have one. Such a field tilts a slab's levels, and makes its energy depend on its thickness. So its figures are unreliable, and none is given as a value."], "on_the_method": {"known_error": "None applies, since it gives no value."}}, "run_times": {"this_property": ["The learned potential PET-OMat, first guess at the structure, which DFT may not use (14 atoms): 8 s on 4 vCPUs (Intel Xeon).", "The learned potential PET-OMat, screening and relaxations of candidate slabs, 5 runs (at most 128 atoms): from 1.8 min (1 face) to 11 min (12 faces) on 16 vCPUs, summing to 21 min.", "r²SCAN relaxation in a fixed cell, 6 runs (cell with vacuum): from 44 s (42 atoms, 9 k-points, 6 steps) to 97 s (42 atoms, 9 k-points, 13 steps) on 16 vCPUs (AMD EPYC), summing to 6.7 min.", "r²SCAN single point, 22 runs: from 19 s (56 atoms, 6 k-points, cell with vacuum) to 6.8 min (84 atoms, 54 k-points, cell with vacuum) on 16 vCPUs (AMD EPYC), summing to 32 min.", "r²SCAN single point, 7 runs: from 9 s (14 atoms, 80 k-points) to 89 s (42 atoms, 4 k-points, cell with vacuum) on 4 vCPUs (AMD EPYC), summing to 3.8 min.", "r²SCAN single point with band energies, 3 runs (cell with vacuum): from 81 s (70 atoms, 9 k-points, bands at 20 k-points) to 2.7 min (70 atoms, 16 k-points, bands at 20 k-points) on 16 vCPUs (AMD EPYC), summing to 6.0 min.", "r²SCAN single point with band energies, 2 runs (14 atoms, bands at 1 k-point): 8 s (36 k-points) and 9 s (45 k-points) on 4 vCPUs (AMD EPYC).", "HSE06 single point with band energies (14 atoms, 36 k-points, bands at 3 k-points): 29 s on 16 vCPUs (AMD EPYC).", "HSE06 single point, 3 runs (cell with vacuum): from 7.4 min (42 atoms, 4 k-points) to 27 min (56 atoms, 6 k-points) on 16 vCPUs (AMD EPYC), summing to 44 min.", "Together these used 30 vCPU-hours.", "These runs were for 7 cuts of its faces together."]}}